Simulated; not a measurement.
{"formula": "Ni24Pt5", "space_group": "I-43m", "property": "relaxed structure and formation energy", "method": {"name": "r²SCAN", "program": "dft", "known_error": "On magnetic metals in our tests, it missed measured formation enthalpies by 0.08 eV per atom and volumes by 2% on average. Its competing phases and elements may have used any of our builds. Put on one zero, their energies agreed within 0.13 meV per atom in nine of ten, but about one magnetic run in fifty ended in another state."}, "notes": ["A learned potential took the relaxation's first steps, and DFT finished it. No distortion of lower symmetry was looked for, except any that an order of spins or orbitals brings, so the crystal may be unstable against one.", "The values with spin–orbit coupling rest on a further run, with no atom moved and the spins started along c. All the others leave it out.", "The hull is built from a list of measured and predicted phases of these elements, in the same method. Most of those were relaxed by a learned potential and then loosely by DFT, which in a few left the potential's cell as it was.", "In our tests the cohesive energies of 22 transition metals missed by 0.4 eV per atom on average, and a compound carries its elements' errors in proportion.", "The states at the Fermi level are averaged over about 0.1 eV.", "A label such as Ni1 counts that element's sites, in the structure's order.", "The formation energy is relative to ferromagnetic fcc Ni and fcc Pt.", "Our list of phases has no other structure of this formula, so none was compared.", "r²SCAN can give a metal moments that are too large, or that the real one lacks, and can choose the wrong order."], "structure": {"cell": {"a": 8.732}, "sites": [["Ni", "24g", 0.092, 0.092, 0.2842], ["Ni", "24g", 0.1368, 0.1368, 0.5393], ["Pt", "2a", 0, 0, 0], ["Pt", "8c", 0.3131, 0.3131, 0.3131]], "relaxed_in": "r²SCAN", "before_relaxation": {"source": "a calculated one from the Alexandria database", "space_group": "I-43m", "cell": {"a": 8.819}, "sites": [["Ni", "24g", 0.0928, 0.0928, 0.2842], ["Ni", "24g", 0.1372, 0.1372, 0.5395], ["Pt", "2a", 0, 0, 0], ["Pt", "8c", 0.3147, 0.3147, 0.3147]]}}, "values": {"formation_energy_eV_per_atom": 0.011, "energy_above_hull_meV_per_atom": 73, "cohesive_energy_eV_per_atom": 4.82, "band_gap_eV": 0.0, "states_at_fermi_level_per_eV_per_atom": 1.2, "unenhanced_sommerfeld_coefficient_mJ_per_K2_per_mol_of_atoms": 2.82, "density_g_per_cm3": 11.89, "volume_Å3_per_atom": 11.48, "magnetic_order": "ferromagnetic", "kind_of_order_is_decided_in_this_method": true, "net_moment_μB_per_formula_unit": 19.29, "formation_energy_with_spin_orbit_eV_per_atom": 0.015, "band_gap_with_spin_orbit_eV": 0.0, "states_at_fermi_level_with_spin_orbit_per_eV_per_atom": 1.24, "dimensions_of_bonding": 3, "is_polar": false, "nearest_neighbours_Å": {"Ni–Ni": 2.27, "Ni–Pt": 2.47}, "neighbours": {"Ni1": "8 Ni at 2.27 to 2.55 Å and 4 Pt (2 at 2.71, 1 at 2.73 and 1 at 2.74 Å) [distorted icosahedron]", "Ni2": "11 Ni at 2.29 to 2.65 Å and 2 Pt at 2.47 and 2.94 Å", "Pt1": "12 Ni at 2.73 Å and 4 Pt at 2.83 Å", "Pt2": "15 Ni at 2.47 to 2.94 Å and 1 Pt at 2.83 Å"}, "lowest_mixture_of_other_formulas": [{"formula": "Ni3Pt", "space_group": "Pm-3m", "share_of_atoms": 0.69, "formation_energy_eV_per_atom": -0.09, "structure_is_from": "the Materials Project"}, {"formula": "Ni", "share_of_atoms": 0.31}], "energy_above_that_mixture_meV_per_atom": 73}, "run_times": {"relaxation_and_ground_state": ["The learned potential PET-OMat, first guess at the structure, which DFT may not use (29 atoms): 14 s on 4 vCPUs (Intel Xeon).", "r²SCAN single point, 4 runs (29 atoms): from 48 s (6×6×6 k-mesh, light settings) to 5.4 min (6×6×6 k-mesh, spin-polarised, light settings) on 4 vCPUs, summing to 11 min.", "r²SCAN single point, 2 runs (spin-polarised): 32 s (29 atoms, 6×6×6 k-mesh, light settings) and 2.0 min (58 atoms, 128 k-points) on 16 vCPUs (AMD EPYC).", "r²SCAN single point, 2 runs (58 atoms, 108 k-points, spin-polarised, light settings): 4 s each on one H100 GPU.", "r²SCAN relaxation (29 atoms, 5×5×5 k-mesh, spin-polarised, 4 steps): 5 s on one H100 GPU.", "r²SCAN relaxation (58 atoms, 54 k-points, spin-polarised, 5 steps): 4.7 min on 4 vCPUs (Intel Xeon 6975P-C).", "r²SCAN single point, with its SCF unconverged, 3 runs (29 atoms, 6×6×6 k-mesh, spin-polarised, light settings): 19 to 54 min each on 4 vCPUs, summing to 2.1 h.", "r²SCAN single point, with its SCF unconverged (29 atoms, 6×6×6 k-mesh, spin-polarised, light settings): 6.9 min on 16 vCPUs (AMD EPYC).", "r²SCAN single point (29 atoms, 6×6×6 k-mesh, spin-polarised, light settings): 7.9 min on 16 vCPUs (AMD EPYC).", "r²SCAN single point, 4 runs (29 atoms, 6×6×6 k-mesh, spin-polarised, light settings): 6.7 to 12 min each on 32 vCPUs (AMD EPYC), summing to 36 min.", "r²SCAN single point (29 atoms, 6×6×6 k-mesh, spin-polarised, light settings): 17 min on one H100 GPU.", "r²SCAN single point with band energies (29 atoms, 7×7×7 k-mesh, bands at 47 k-points, spin-polarised): 93 s on 16 vCPUs (AMD EPYC).", "r²SCAN single point with density of states (29 atoms, 4×4×4 k-mesh, 8×8×8 k-mesh for the density of states, spin-polarised): 41 s on 16 vCPUs (AMD EPYC).", "r²SCAN+SOC single point with density of states (29 atoms, 4×4×4 k-mesh, 8×8×8 k-mesh for the density of states): 74 s on one H100 GPU.", "Together these used 34 vCPU-hours and 19 min of an H100."]}}